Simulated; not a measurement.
{"formula": "NiRh5Zn6", "space_group": "Immm", "property": "relaxed structure and formation energy", "method": {"name": "r²SCAN", "program": "dft", "known_error": "On alloys and other crystals with few anions or none in our tests, it missed measured formation enthalpies by 0.05 eV per atom and volumes by 1.5% on average. Its competing phases and elements may have used any of our builds. Put on one zero, their energies agreed within 0.13 meV per atom in nine of ten, but about one magnetic run in fifty ended in another state."}, "notes": ["A learned potential took the relaxation's first steps, and DFT finished it. No distortion of lower symmetry was looked for, except any that an order of spins or orbitals brings, so the crystal may be unstable against one.", "The hull is built from a list of measured and predicted phases of these elements, in the same method. Most of those were relaxed by a learned potential and then loosely by DFT, which in a few left the potential's cell as it was.", "In our tests the cohesive energies of 22 transition metals missed by 0.4 eV per atom on average, and a compound carries its elements' errors in proportion.", "The states at the Fermi level are averaged over about 0.1 eV.", "A label such as Rh1 counts that element's sites, in the structure's order.", "The formation energy is relative to ferromagnetic fcc Ni, fcc Rh and hcp Zn.", "Our list of phases has no other structure of this formula, so none was compared."], "values": {"formation_energy_eV_per_atom": -0.414, "energy_above_hull_meV_per_atom": 0, "cohesive_energy_eV_per_atom": 3.8, "band_gap_eV": 0.0, "states_at_fermi_level_per_eV_per_atom": 0.44, "unenhanced_sommerfeld_coefficient_mJ_per_K2_per_mol_of_atoms": 1.05, "density_g_per_cm3": 10.24, "volume_Å3_per_atom": 13.05, "magnetic_order": "none", "dimensions_of_bonding": 3, "is_polar": false, "nearest_neighbours_Å": {"Ni–Zn": 2.54, "Rh–Zn": 2.54}, "neighbours": {"Ni": "8 Zn (4 at 2.54 and 4 at 2.55 Å) and 6 Rh (4 at 2.95 and 2 at 2.97 Å)", "Rh1": "8 Zn (4 at 2.56 and 4 at 2.58 Å), 4 Rh at 2.96 Å and 2 Ni at 2.97 Å", "Rh2": "8 Zn at 2.58 Å and 6 Rh (2 at 2.96, 2 at 2.97 and 2 at 2.98 Å)", "Rh3": "8 Zn (2 at 2.54, 4 at 2.56 and 2 at 2.61 Å), 2 Ni at 2.95 Å and 4 Rh (2 at 2.97 and 2 at 2.98 Å)", "Zn1": "6 Rh (2 at 2.54 and 4 at 2.58 Å), 2 Ni at 2.55 Å and 6 Zn (1 at 2.92, 4 at 2.95 and 1 at 3.02 Å)", "Zn2": "1 Ni at 2.54 Å, 7 Rh (3 at 2.56, 3 at 2.58 and 1 at 2.61 Å) and 6 Zn at 2.94 to 3.00 Å"}, "lowest_mixture_of_other_formulas": [{"formula": "RhZn", "space_group": "Pm-3m", "share_of_atoms": 0.5, "formation_energy_eV_per_atom": -0.436, "structure_is_from": "the Materials Project"}, {"formula": "NiRh2Zn3", "space_group": "P-3m1", "share_of_atoms": 0.5, "formation_energy_eV_per_atom": -0.393, "structure_is_from": "Alexandria"}], "energy_above_that_mixture_meV_per_atom": 0}, "structure": {"cell": {"a": 4.191, "b": 5.944, "c": 12.574}, "sites": [["Ni", "2a", 0, 0, 0], ["Rh", "2d", 0.5, 0, 0.5], ["Rh", "4i", 0, 0, 0.3335], ["Rh", "4j", 0.5, 0, 0.165], ["Zn", "4h", 0, 0.2542, 0.5], ["Zn", "8l", 0, 0.2476, 0.1651]], "relaxed_in": "r²SCAN", "before_relaxation": {"source": "a calculated one from the Alexandria database", "space_group": "Immm", "cell": {"a": 4.245, "b": 6.04, "c": 12.755}, "sites": [["Ni", "2a", 0, 0, 0], ["Rh", "2d", 0.5, 0, 0.5], ["Rh", "4i", 0, 0, 0.3335], ["Rh", "4j", 0.5, 0, 0.1649], ["Zn", "4h", 0, 0.254, 0.5], ["Zn", "8l", 0, 0.2478, 0.1652]]}}, "notes_on_the_results": {"notes": ["The relaxed crystal is itself among the listed phases, one from Alexandria.", "No lower state came from starting with parallel or opposed spins."]}, "run_times": {"relaxation_and_ground_state": ["The learned potential PET-OMat, first guess at the structure, which DFT may not use (12 atoms): 8 s on 4 vCPUs (AMD EPYC).", "r²SCAN single point, 8 runs (12 atoms): from 13 s (192 k-points, light settings) to 29 s (540 k-points) on 4 vCPUs (AMD EPYC), summing to 2.9 min.", "r²SCAN single point, 4 runs (24 atoms, spin-polarised, light settings): from 19 s (96 k-points) to 39 s (144 k-points) on 16 vCPUs, summing to 1.8 min.", "r²SCAN relaxation (12 atoms, 243 k-points, 5 steps): 12 s on 16 vCPUs (AMD EPYC).", "r²SCAN single point with band energies (12 atoms, 320 k-points, bands at 235 k-points): 22 s on 16 vCPUs (AMD EPYC).", "Together these used 51 vCPU-minutes."]}}